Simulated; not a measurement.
{"material": "P4/mmm TiAlN₂(001) [rock salt (100)] on Fd-3m LiGa(100)", "family": "joints between two conductors", "design": {"substrate": "LiGa", "film": "TiAlN2", "fit": 1}, "method": "One abrupt interface between two stoichiometric slabs in vacuum, at 0 K, with the film strained to the substrate. Indices are on the axes of each space group's standard setting. Each crystal was relaxed beforehand in r²SCAN+rVV10 in VASP. The learned potential PET-MAD ranked its faces and endings, and with D3 chose the arrangement, and but for magnetic metals and some other magnets set the film's thinning and inner displacements and each slab's far face, which DFT holds as they are. r²SCAN+rVV10 in our DFT code (PAW, 480 eV, dipole correction) relaxed up to 6 Å on each side of the interface, and the same atoms of each slab alone, for up to three pairs of endings. The values are those of the pair with the highest work of separation less the cost of its two cuts, which is the potential's less what the bare slabs gain in DFT.", "check_against_measurements": {"summary": "The works were compared with published values for 30 pairs. The 6 pairs of solid elements, whose values rest on estimated surface energies, were 0.27 J/m² off (root mean square), but the 24 of a metal on a carbide, nitride or boride, mostly measured as liquid drops and then raised by 28% (the median by which the solid metals' calculated surface energies exceed their liquids' measured surface tensions), were 1.3 J/m² too high on average, and their differences hardly beat predicting none (1.15 against 1.26 J/m²). The work functions of 41 faces, nearly all of elements, were 0.31 eV off, and 0.11 eV too low on average. Works between other compounds, and the distance, are unchecked. About a fifth of the library was added after this comparison: most of its magnets, ordered alloys and semimetals, every crystal of over 24 atoms, and those with Pr, Nd or a noble gas.", "properties": {"work of separation": {"bar": "missed, with an error in a change of 1.18 J/m², against a bar of 0.45 and 1.44 for predicting no change", "least_change_taken_as_resolved": "1.45 J/m²"}, "contact potential": {"bar": "missed, with an error in a change of 0.41 eV, against a bar of 0.30 and 0.82 for predicting no change", "least_change_taken_as_resolved": "0.45 eV"}}}, "warnings": ["Under this face, TiAlN₂'s ordered cell has planes with unlike shares of Al and Ti, where a random alloy's are alike. So its bare levels and the values belong to this ordering and ending, and needn't be the alloy's.", "TiAlN₂ is a small ordered cell, which stands for a crystal whose mixed atoms are usually disordered.", "Nothing tests how far the two crystals would react in time, or whether this interface could be grown. Other faces, endings or oxygen contents can give very different values."], "caution": "Some of these results are doubtful; see the notes after them.", "substrate": {"formula": "LiGa", "space_group": "Fd-3m", "lattice_lengths_A": [6.139, 6.139, 6.139], "face": "(100)", "cells_in_the_ending": 1, "outer_planes_before_relaxing": "LiGa, LiGa at 1.5 Å", "on_the_relaxed_bare_face": "each element's outermost atom lies at a depth of 0.0 Å for Li and 0.5 Å for Ga", "bare_work_function_eV": 3.75}, "film": {"formula": "TiAlN2", "space_group": "P4/mmm", "lattice_lengths_A": [2.923, 2.923, 4.207], "face": "(001)", "cells_in_the_ending": 1, "outer_planes_before_relaxing": "TiN, AlN at 2.1 Å", "on_the_relaxed_bare_face": "each element's outermost atom lies at a depth of 0.0 Å for N, 0.0 Å for Ti and 2.1 Å for Al", "note": "The lattice lengths are the unstrained crystal's, and the bare levels the strained film's.", "bare_work_function_eV": 1.61}, "fit": "9 cells of TiAlN₂(001) on 4 of LiGa(100), with [010] along [011], in 75.4 Å² and 172 atoms; the film is strained by −1.0% and −1.0% in the plane and +1.1% along its normal", "values": {"work_of_separation_J_per_m2": 1.52, "shortest_distance_across_A": 1.99, "contact_potential_eV": -2.15}, "standard_errors": {}, "definitions": {"work_of_separation_J_per_m2": "The energy to part the interface into two relaxed slabs, with the film still strained.", "shortest_distance_across_A": "The shortest distance between an atom of the substrate and one of the film.", "contact_potential_eV": "The film's work function less the substrate's, on the bare faces that join."}, "search": ["the learned potential PET-MAD, with D3's dispersion, relaxed 32 placings of 2 pairs of endings, and has a work of separation of 1.59 J/m² for this one", "LiGa ends, before relaxing and in one cell of its face, in LiGa, LiGa at 1.5 Å", "TiAlN₂ ends, before relaxing and in one cell of its face, in TiN, AlN at 2.1 Å", "TiAlN₂'s indices are on its ordered cell's axes, and its (001) is the (100) face of its parent rock salt"], "other_endings": ["in the same DFT with TiAlN₂ ending in AlN, TiN at 2.1 Å, which ranks 0.42 J/m² behind: contact potential −1.27 eV and work of separation 1.11 J/m², with a bare work function of 2.49 eV for TiAlN₂ and N–Li nearest across (its joined cell's furthest atom, of Li, moved 1.06 Å)"], "bonding": "shortest distance across 1.99 Å (N–Li, the film's atom first); contacts within 1.17 times their covalent radii and 0.7 Å of both atoms' shortest: N–Li 4.0 per nm² at 1.99–2.31 Å, Ti–Ga 10.6 per nm² at 2.69–3.12 Å, Ti–Li 4.0 per nm² at 2.89–3.01 Å", "structure": {"cell_A": [[8.682, 0.0, 0.0], [0.0, 8.682, 0.0], [0.0, 0.0, 38.4]], "symbols": "Li Ga Li Ga Li Ga Li Ga Li Ga Li Ga Li Ga Li Ga Li Ga Li Ga Li Ga Li Ga Li Ga Li Ga Li Ga Li Ga Li Ga Li Ga Li Ga Li Ga Li Ga Li Ga Li Ga Li Ga Li Ga Li Ga Li Ga Li Ga Li Ga Li Ga Li Ga Li Ga Al N Ti N Al N Ti N Al N Ti N Al N Ti N Al N Ti N Al N Ti N Al N Ti N Al N Ti N Al N Ti N Al N Ti N Al N Ti N Al N Ti N Al N Ti N Al N Ti N Al N Ti N Al N Ti N Al N Ti N Al N Ti N Al N Ti N Al N Ti N Al N Ti N Al N Ti N Al N Ti N Al N Ti N Al N Ti N Al N Ti N Al N Ti N", "substrate_atoms": 64, "positions_from_the_learned_potential_A": [[2.18, 8.68, 6.98], [8.68, 2.17, 7.4], [2.17, 2.17, 8.95], [0.0, 0.0, 8.9], [0.0, 2.17, 10.49], [2.17, 8.68, 10.52], [0.0, 0.0, 12.06], [2.17, 2.17, 12.07], [2.19, 0.06, 13.65], [0.0, 2.17, 13.65], [2.58, 2.29, 15.51], [0.0, 8.59, 15.01], [0.01, 2.04, 16.42], [2.15, 8.67, 16.52], [0.0, 8.67, 18.02], [1.98, 1.96, 18.2], [2.18, 4.34, 6.98], [8.68, 6.51, 7.4], [2.17, 6.51, 8.95], [0.0, 4.34, 8.9], [0.0, 6.51, 10.49], [2.17, 4.34, 10.52], [0.0, 4.34, 12.06], [2.17, 6.51, 12.07], [2.18, 4.28, 13.65], [0.0, 6.45, 13.58], [2.16, 6.43, 15.17], [8.68, 4.33, 15.2], [0.01, 6.47, 16.63], [2.29, 4.42, 16.98], [8.68, 4.12, 18.04], [2.04, 6.75, 18.22], [6.52, 8.68, 6.98], [4.34, 2.17, 7.4], [6.51, 2.17, 8.95], [4.34, 0.0, 8.9], [4.34, 2.17, 10.49], [6.51, 8.68, 10.52], [4.34, 0.0, 12.06], [6.51, 2.17, 12.07], [6.5, 0.05, 13.65], [4.34, 2.21, 13.56], [6.14, 2.3, 15.48], [4.34, 0.1, 15.11], [4.35, 2.97, 18.65], [6.53, 8.67, 16.51], [4.34, 0.1, 18.55], [6.71, 1.96, 18.2], [6.52, 4.34, 6.98], [4.34, 6.51, 7.4], [6.51, 6.51, 8.95], [4.34, 4.34, 8.9], [4.34, 6.51, 10.49], [6.51, 4.34, 10.52], [4.34, 4.34, 12.06], [6.51, 6.51, 12.07], [6.5, 4.29, 13.64], [4.34, 6.53, 13.61], [6.53, 6.43, 15.18], [4.34, 4.38, 15.27], [4.34, 6.68, 16.61], [6.39, 4.42, 16.98], [4.34, 5.78, 18.91], [6.65, 6.76, 18.22], [1.45, 5.86, 31.33], [2.89, 4.41, 31.42], [2.9, 4.41, 29.24], [1.45, 5.86, 29.24], [1.45, 5.86, 27.14], [2.9, 4.41, 27.14], [2.91, 4.41, 25.03], [1.45, 5.86, 25.06], [1.45, 5.9, 22.96], [2.91, 4.41, 22.96], [2.85, 4.41, 20.91], [1.43, 5.84, 21.01], [4.35, 5.86, 31.33], [5.79, 4.41, 31.42], [5.79, 4.41, 29.24], [4.35, 5.86, 29.24], [4.35, 5.86, 27.14], [5.79, 4.41, 27.14], [5.78, 4.41, 25.03], [4.35, 5.86, 25.06], [4.34, 5.88, 22.91], [5.77, 4.41, 22.96], [5.83, 4.41, 20.91], [4.34, 5.85, 20.9], [7.24, 5.86, 31.33], [0.0, 4.41, 31.42], [0.01, 4.41, 29.24], [7.24, 5.86, 29.24], [7.24, 5.86, 27.14], [0.01, 4.41, 27.14], [0.0, 4.41, 25.04], [7.24, 5.86, 25.06], [7.24, 5.9, 22.96], [0.0, 4.41, 23.01], [0.0, 4.42, 21.03], [7.26, 5.84, 21.01], [1.45, 2.97, 31.33], [2.89, 1.52, 31.42], [2.9, 1.52, 29.24], [1.45, 2.96, 29.24], [1.45, 2.96, 27.14], [2.9, 1.52, 27.14], [2.9, 1.51, 25.03], [1.45, 2.96, 25.06], [1.45, 2.92, 22.96], [2.91, 1.51, 22.95], [2.87, 1.53, 20.74], [1.43, 2.99, 21.0], [4.35, 2.97, 31.33], [5.79, 1.52, 31.42], [5.79, 1.52, 29.24], [4.35, 2.96, 29.24], [4.35, 2.96, 27.14], [5.79, 1.52, 27.14], [5.79, 1.51, 25.03], [4.35, 2.96, 25.06], [4.34, 2.94, 22.9], [5.78, 1.51, 22.95], [5.82, 1.53, 20.74], [4.34, 2.98, 20.86], [7.24, 2.97, 31.33], [0.0, 1.52, 31.42], [0.01, 1.52, 29.24], [7.24, 2.96, 29.24], [7.24, 2.96, 27.14], [0.01, 1.52, 27.14], [0.0, 1.51, 25.04], [7.24, 2.96, 25.06], [7.24, 2.92, 22.95], [0.0, 1.51, 22.97], [0.0, 1.55, 20.64], [7.25, 2.99, 21.0], [1.45, 0.07, 31.33], [2.89, 7.31, 31.42], [2.9, 7.3, 29.24], [1.45, 0.07, 29.24], [1.45, 0.07, 27.14], [2.9, 7.31, 27.14], [2.9, 7.31, 25.03], [1.45, 0.07, 25.07], [1.43, 0.08, 22.88], [2.91, 7.32, 22.95], [2.86, 7.3, 20.77], [1.43, 0.07, 20.93], [4.35, 0.07, 31.33], [5.79, 7.31, 31.42], [5.79, 7.3, 29.24], [4.35, 0.07, 29.24], [4.35, 0.07, 27.14], [5.79, 7.31, 27.14], [5.79, 7.31, 25.03], [4.35, 0.07, 25.07], [4.34, 0.08, 22.87], [5.78, 7.32, 22.95], [5.82, 7.3, 20.77], [4.34, 0.07, 20.81], [7.24, 0.07, 31.33], [0.0, 7.31, 31.42], [0.01, 7.3, 29.24], [7.24, 0.07, 29.24], [7.24, 0.07, 27.14], [0.01, 7.31, 27.14], [0.0, 7.31, 25.04], [7.24, 0.07, 25.07], [7.26, 0.08, 22.88], [0.0, 7.32, 22.97], [0.0, 7.27, 20.66], [7.25, 0.07, 20.94]], "relaxed_positions_A": [[2.18, 8.68, 6.98], [8.68, 2.17, 7.4], [2.17, 2.17, 8.95], [0.0, 0.0, 8.9], [0.0, 2.17, 10.49], [2.17, 8.68, 10.52], [0.0, 0.0, 12.06], [2.17, 2.17, 12.07], [2.19, 0.05, 13.67], [0.0, 2.19, 13.69], [2.49, 2.31, 15.46], [0.0, 8.6, 15.03], [0.0, 2.06, 16.47], [2.15, 8.68, 16.54], [0.0, 8.69, 18.02], [1.99, 1.97, 18.19], [2.18, 4.34, 6.98], [8.68, 6.51, 7.4], [2.17, 6.51, 8.95], [0.0, 4.34, 8.9], [0.0, 6.51, 10.49], [2.17, 4.34, 10.52], [0.0, 4.34, 12.06], [2.17, 6.51, 12.07], [2.19, 4.3, 13.64], [0.0, 6.44, 13.62], [2.15, 6.41, 15.21], [8.68, 4.33, 15.22], [0.0, 6.47, 16.69], [2.33, 4.41, 17.06], [8.68, 4.16, 18.05], [2.05, 6.76, 18.22], [6.52, 8.68, 6.98], [4.34, 2.17, 7.4], [6.51, 2.17, 8.95], [4.34, 0.0, 8.9], [4.34, 2.17, 10.49], [6.51, 8.68, 10.52], [4.34, 0.0, 12.06], [6.51, 2.17, 12.07], [6.49, 0.05, 13.67], [4.34, 2.22, 13.59], [6.2, 2.31, 15.46], [4.34, 0.13, 15.14], [4.34, 2.98, 18.66], [6.53, 8.68, 16.54], [4.34, 0.1, 18.5], [6.69, 1.97, 18.19], [6.52, 4.34, 6.98], [4.34, 6.51, 7.4], [6.51, 6.51, 8.95], [4.34, 4.34, 8.9], [4.34, 6.51, 10.49], [6.51, 4.34, 10.52], [4.34, 4.34, 12.06], [6.51, 6.51, 12.07], [6.49, 4.3, 13.64], [4.34, 6.53, 13.65], [6.54, 6.41, 15.21], [4.34, 4.37, 15.29], [4.34, 6.7, 16.61], [6.35, 4.41, 17.06], [4.34, 5.75, 18.91], [6.64, 6.76, 18.22], [1.45, 5.85, 31.41], [2.89, 4.4, 31.5], [2.9, 4.4, 29.33], [1.45, 5.85, 29.32], [1.45, 5.85, 27.23], [2.9, 4.4, 27.23], [2.91, 4.4, 25.08], [1.45, 5.85, 25.11], [1.44, 5.91, 22.98], [2.92, 4.4, 22.98], [2.86, 4.4, 20.9], [1.42, 5.83, 21.02], [4.34, 5.85, 31.41], [5.79, 4.4, 31.5], [5.79, 4.4, 29.33], [4.34, 5.85, 29.32], [4.34, 5.85, 27.23], [5.79, 4.4, 27.23], [5.78, 4.4, 25.08], [4.34, 5.86, 25.12], [4.34, 5.88, 22.92], [5.77, 4.4, 22.98], [5.83, 4.4, 20.9], [4.34, 5.85, 20.89], [7.24, 5.85, 31.41], [-0.0, 4.4, 31.5], [0.0, 4.4, 29.33], [7.24, 5.85, 29.32], [7.24, 5.85, 27.23], [0.0, 4.4, 27.23], [0.0, 4.4, 25.1], [7.24, 5.85, 25.11], [7.24, 5.91, 22.98], [0.0, 4.4, 23.04], [0.0, 4.4, 21.05], [7.26, 5.83, 21.02], [1.45, 2.96, 31.41], [2.89, 1.51, 31.5], [2.9, 1.51, 29.33], [1.45, 2.96, 29.32], [1.45, 2.96, 27.23], [2.9, 1.51, 27.23], [2.9, 1.5, 25.09], [1.45, 2.95, 25.12], [1.45, 2.9, 22.98], [2.91, 1.5, 22.98], [2.86, 1.51, 20.71], [1.43, 2.97, 21.0], [4.34, 2.96, 31.41], [5.79, 1.51, 31.5], [5.79, 1.51, 29.33], [4.34, 2.96, 29.32], [4.34, 2.96, 27.23], [5.79, 1.51, 27.23], [5.79, 1.5, 25.09], [4.34, 2.95, 25.12], [4.34, 2.92, 22.91], [5.78, 1.5, 22.98], [5.83, 1.51, 20.71], [4.34, 2.96, 20.85], [7.24, 2.96, 31.41], [-0.0, 1.51, 31.5], [0.0, 1.51, 29.33], [7.24, 2.96, 29.32], [7.24, 2.96, 27.23], [0.0, 1.51, 27.23], [0.0, 1.49, 25.11], [7.24, 2.95, 25.12], [7.24, 2.9, 22.98], [0.0, 1.5, 23.01], [0.0, 1.55, 20.56], [7.26, 2.97, 21.0], [1.45, 0.06, 31.41], [2.89, 7.3, 31.5], [2.9, 7.3, 29.33], [1.45, 0.06, 29.32], [1.45, 0.06, 27.23], [2.9, 7.3, 27.23], [2.9, 7.3, 25.09], [1.45, 0.06, 25.14], [1.41, 0.06, 22.87], [2.91, 7.31, 22.98], [2.86, 7.29, 20.73], [1.42, 0.06, 20.91], [4.34, 0.06, 31.41], [5.79, 7.3, 31.5], [5.79, 7.3, 29.33], [4.34, 0.06, 29.32], [4.34, 0.06, 27.23], [5.79, 7.3, 27.23], [5.79, 7.3, 25.09], [4.34, 0.06, 25.14], [4.34, 0.06, 22.88], [5.78, 7.31, 22.98], [5.83, 7.29, 20.73], [4.34, 0.06, 20.81], [7.24, 0.06, 31.41], [-0.0, 7.3, 31.5], [0.0, 7.3, 29.33], [7.24, 0.06, 29.32], [7.24, 0.06, 27.23], [0.0, 7.3, 27.23], [0.0, 7.32, 25.11], [7.23, 0.06, 25.14], [7.27, 0.06, 22.87], [0.0, 7.31, 23.02], [0.0, 7.24, 20.52], [7.27, 0.06, 20.91]], "largest_force_eV_per_A": 0.045}, "notes_on_the_results": {"warnings": ["The joined cell has rearranged, moving an atom of Li in LiGa by 2.1 Å, and another search could end elsewhere."]}, "run_times": ["structure search with the learned potential PET-MAD and D3 (172 atoms): 333 s on 16 vCPUs (AMD EPYC).", "r²SCAN+rVV10 relaxation of a slab in our DFT code, 5 runs (64 to 172 atoms): 31 to 291 s each on 16 vCPUs (AMD EPYC, Intel Xeon).", "r²SCAN+rVV10 single point of a slab in our DFT code, 5 runs (64 to 172 atoms): 38 to 397 s each on 16 vCPUs (Intel Xeon)."]}